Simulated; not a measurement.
{"formula": "DyBO3", "space_group": "P-1", "property": "phonon spectrum", "method": {"name": "harmonic phonons by finite displacements in r²SCAN", "program": "Our DFT code for the forces and phonopy 4.13 for the interpolation, with our own scripts for the force constants and sums", "known_error": "In our tests of r²SCAN on insulators without moments, the highest optical frequency at Γ, without any longitudinal shift, was typically 1.3% from the measured one (91 crystals) and the entropy at 298 K 1.2% (62), with nine in ten within about 6 and 4%, but one soft polar mode was 30% too low."}, "notes": ["The force constants are from frozen waves at 8 distinct wavevectors, on a superlattice that is at least 12 Å across.", "The LO–TO splitting is from Born charges and ε∞ found by perturbation theory in our DFT code with r²SCAN.", "The optical frequencies at Γ are without the shift of the longitudinal modes.", "The sums over the modes are given whether or not the crystal survives to each temperature, and leave out anharmonicity and thermal expansion.", "The sums also lack the part of the 4f electrons that are held in the core.", "An instability between the calculated wavevectors could be missed, as could a weak one to a uniform strain.", "The Debye temperature is that of a Debye spectrum with the same mean frequency, and can lie far from the usual one, which rests on the sound waves.", "The dispersion's lines are in the reciprocal axes of the conventional cell, and run from Γ up to the wave that doubles the primitive cell. A point with * is interpolated, which is least sure for the lowest branches, and can make a real mode imaginary. At ζ = 0 the longitudinal modes have their shift for that direction.", "Wavevectors q are in the reciprocal axes of the conventional cell.", "Our tests of these vibrations against measurement had no crystal with a partly filled 4f shell in the core.", "The remaining notes are on the crystal's structure and ground state.", "The measured crystal that matches it was made under high pressure, and may be only metastable at normal pressure.", "A real form can lie above another if it is made at high pressure or temperature. DFT can also misrank two forms, as r²SCAN puts rutile above anatase, and hcp Co above bcc.", "Dy is calculated as trivalent, with its 4f electrons held in the core, so their moment and levels are left out. Its PAW file is pslibrary's, regenerated with an added f projector that was set by agreement with VASP.", "The gap in r²SCAN is usually too narrow, but the 4f levels that are left out, above all Pr's and Tb's, can really lie inside a wide gap, and make the real one narrower still."], "caution": "The crystal's structure or ground state is in some doubt; see the notes after the results.", "structure": {"cell": {"a": 6.109, "b": 6.35, "c": 6.354, "alpha": 92.3, "beta": 107.82, "gamma": 108.03}, "sites": [["Dy", "2i", 0.0542, 0.3435, 0.2712], ["Dy", "2i", 0.4396, 0.2209, 0.8189], ["B", "2i", 0.0225, 0.7863, 0.2386], ["B", "2i", 0.4853, 0.2675, 0.2793], ["O", "2i", 0.0355, 0.0243, 0.774], ["O", "2i", 0.0906, 0.3688, 0.6451], ["O", "2i", 0.1528, 0.7174, 0.1246], ["O", "2i", 0.3697, 0.385, 0.1274], ["O", "2i", 0.3815, 0.8392, 0.7958], ["O", "2i", 0.4451, 0.261, 0.4762]], "relaxed_in": "r²SCAN", "starting_structure": "a measured one from the Crystallography Open Database"}, "values": {"has_imaginary_modes": false, "highest_frequency_cm-1": 1485, "optical_frequencies_at_gamma_cm-1": [80, 86, 101, 110, 112, 122, 123, 148, 149, 152, 170, 176, 203, 216, 218, 227, 231, 244, 260, 282, 287, 299, 299, 305, 315, 318, 336, 338, 359, 366, 384, 393, 417, 561, 579, 580, 588, 653, 667, 677, 680, 713, 725, 731, 739, 950, 957, 961, 967, 1184, 1188, 1202, 1210, 1340, 1344, 1360, 1367], "highest_longitudinal_frequency_at_gamma_cm-1": 1485, "frequencies_at_zone_boundary_cm-1": {"q = (0, 0, 1/2)": [47, 67, 71, 89, 98, 109, 127, 132, 135, 145, 146, 151, 176, 177, 198, 202, 211, 214, 240, 241, 270, 278, 278, 281, 295, 299, 310, 314, 326, 344, 355, 368, 368, 376, 397, 429, 565, 573, 581, 584, 653, 662, 664, 672, 722, 724, 736, 748, 955, 956, 960, 969, 1183, 1209, 1214, 1222, 1336, 1347, 1374, 1432], "q = (0, 1/2, 0)": [53, 57, 72, 81, 109, 122, 131, 131, 137, 141, 142, 146, 160, 167, 187, 208, 209, 228, 246, 249, 257, 260, 265, 267, 297, 311, 313, 323, 333, 339, 341, 365, 369, 384, 418, 420, 567, 573, 584, 584, 646, 650, 675, 677, 728, 728, 740, 741, 952, 953, 965, 967, 1184, 1207, 1220, 1230, 1344, 1361, 1365, 1403], "q = (1/2, 0, 1/2)": [60, 86, 93, 104, 105, 108, 119, 132, 146, 146, 152, 160, 170, 179, 181, 200, 209, 216, 223, 259, 264, 265, 281, 299, 304, 306, 323, 329, 335, 338, 352, 356, 366, 374, 394, 420, 565, 574, 580, 581, 649, 652, 658, 672, 716, 729, 732, 748, 955, 959, 967, 970, 1183, 1211, 1216, 1225, 1329, 1344, 1381, 1456], "q = (1/2, 0, 0)": [72, 75, 81, 84, 107, 114, 119, 124, 138, 139, 142, 155, 156, 167, 198, 201, 219, 223, 235, 244, 257, 264, 270, 278, 294, 313, 313, 317, 326, 334, 344, 368, 369, 386, 407, 407, 566, 576, 580, 587, 649, 660, 670, 679, 726, 726, 746, 750, 952, 953, 969, 969, 1194, 1200, 1213, 1216, 1338, 1345, 1384, 1385], "q = (1/2, 1/2, 0)": [73, 84, 90, 97, 102, 106, 121, 133, 141, 143, 160, 168, 172, 187, 198, 206, 209, 213, 222, 246, 262, 266, 273, 284, 286, 294, 323, 326, 335, 344, 354, 371, 376, 377, 399, 416, 571, 573, 580, 585, 635, 644, 671, 675, 720, 722, 739, 746, 951, 956, 967, 973, 1193, 1209, 1214, 1217, 1340, 1355, 1402, 1414], "q = (1/2, 1/2, 1/2)": [78, 83, 99, 99, 116, 120, 126, 138, 139, 149, 166, 171, 175, 193, 201, 208, 211, 224, 225, 234, 250, 280, 285, 292, 309, 312, 316, 317, 327, 350, 369, 371, 375, 391, 400, 405, 566, 571, 576, 582, 638, 639, 657, 659, 716, 725, 731, 742, 957, 957, 968, 972, 1184, 1200, 1221, 1231, 1344, 1355, 1378, 1460], "q = (0, 1/2, 1/2)": [82, 85, 99, 109, 116, 117, 120, 126, 145, 152, 156, 167, 171, 174, 196, 202, 220, 235, 238, 246, 254, 273, 273, 281, 294, 307, 313, 315, 336, 341, 344, 355, 374, 395, 403, 425, 568, 573, 577, 582, 645, 652, 659, 661, 725, 727, 740, 746, 951, 956, 965, 967, 1185, 1188, 1227, 1248, 1352, 1358, 1394, 1399]}, "dispersion_cm-1": {"(ζ, 0, 0)": {"ζ = 0": [0, 0, 0, 80, 86, 104, 112, 114, 122, 134, 148, 149, 154, 172, 176, 213, 218, 221, 231, 244, 260, 268, 287, 287, 299, 299, 305, 316, 318, 338, 359, 365, 375, 393, 408, 417, 562, 579, 581, 588, 653, 667, 677, 681, 725, 731, 736, 753, 951, 957, 961, 967, 1188, 1202, 1210, 1221, 1344, 1346, 1367, 1373], "ζ = 1/4*": [39, 41, 75, 91, 96, 99, 112, 124, 129, 141, 145, 149, 157, 169, 183, 212, 218, 220, 235, 248, 260, 265, 271, 287, 295, 305, 309, 317, 323, 338, 356, 362, 369, 393, 406, 413, 564, 578, 580, 588, 651, 664, 673, 680, 725, 728, 741, 753, 950, 956, 965, 969, 1189, 1203, 1210, 1219, 1340, 1346, 1376, 1380], "ζ = 1/2": [72, 75, 81, 84, 107, 114, 119, 124, 138, 139, 142, 155, 156, 167, 198, 201, 219, 223, 235, 244, 257, 264, 270, 278, 294, 313, 313, 317, 326, 334, 344, 368, 369, 386, 407, 407, 566, 576, 580, 587, 649, 660, 670, 679, 726, 726, 746, 750, 952, 953, 969, 969, 1194, 1200, 1213, 1216, 1338, 1345, 1384, 1385]}, "(0, ζ, 0)": {"ζ = 0": [0, 0, 0, 80, 86, 101, 110, 112, 122, 125, 148, 149, 152, 170, 176, 211, 218, 226, 231, 244, 252, 260, 285, 287, 299, 299, 312, 318, 335, 338, 359, 360, 384, 393, 397, 417, 563, 579, 581, 588, 653, 668, 677, 680, 725, 731, 732, 744, 950, 957, 961, 967, 1185, 1202, 1210, 1225, 1344, 1358, 1367, 1398], "ζ = 1/4*": [31, 36, 77, 81, 100, 105, 114, 120, 129, 135, 146, 151, 152, 170, 179, 212, 215, 225, 235, 249, 254, 261, 270, 282, 295, 309, 310, 322, 329, 341, 353, 365, 376, 383, 409, 420, 565, 577, 582, 586, 650, 658, 675, 679, 726, 730, 735, 744, 951, 955, 963, 967, 1185, 1205, 1215, 1228, 1344, 1360, 1366, 1401], "ζ = 1/2": [53, 57, 72, 81, 109, 122, 131, 131, 137, 141, 142, 146, 160, 167, 187, 208, 209, 228, 246, 249, 257, 260, 265, 267, 297, 311, 313, 323, 333, 339, 341, 365, 369, 384, 418, 420, 567, 573, 584, 584, 646, 650, 675, 677, 728, 728, 740, 741, 952, 953, 965, 967, 1184, 1207, 1220, 1230, 1344, 1361, 1365, 1403]}, "(0, 0, ζ)": {"ζ = 0": [0, 0, 0, 80, 86, 103, 111, 112, 122, 130, 148, 149, 156, 170, 176, 203, 217, 218, 231, 244, 254, 260, 287, 296, 299, 304, 307, 318, 329, 338, 359, 364, 379, 393, 402, 417, 562, 579, 581, 588, 653, 668, 677, 683, 723, 725, 731, 750, 951, 957, 962, 967, 1184, 1202, 1210, 1215, 1340, 1344, 1367, 1430], "ζ = 1/4*": [31, 40, 77, 89, 95, 103, 109, 120, 129, 137, 144, 150, 168, 177, 180, 204, 215, 217, 237, 240, 263, 266, 285, 289, 299, 301, 311, 312, 329, 341, 354, 365, 378, 384, 397, 425, 564, 575, 581, 587, 653, 666, 673, 674, 722, 725, 734, 749, 952, 957, 960, 968, 1184, 1205, 1211, 1219, 1338, 1345, 1371, 1431], "ζ = 1/2": [47, 67, 71, 89, 98, 109, 127, 132, 135, 145, 146, 151, 176, 177, 198, 202, 211, 214, 240, 241, 270, 278, 278, 281, 295, 299, 310, 314, 326, 344, 355, 368, 368, 376, 397, 429, 565, 573, 581, 584, 653, 662, 664, 672, 722, 724, 736, 748, 955, 956, 960, 969, 1183, 1209, 1214, 1222, 1336, 1347, 1374, 1432]}}, "density_of_states": {"bin_width_cm-1": 100, "percent_of_modes": [7, 19, 16, 16, 2, 7, 7, 7, 0, 7, 0, 2, 4, 5, 1]}, "mean_frequency_cm-1": 506, "mean_frequency_by_element_cm-1": {"Dy": 139, "B": 906, "O": 495}, "debye_temperature_of_the_mean_frequency_K": 971, "widest_gap_cm-1": 207, "branch_groups": [{"branches": 36, "range_cm-1": [0, 433], "kinetic_energy_percent": {"O": 60, "Dy": 33}}, {"branches": 4, "range_cm-1": [561, 589], "kinetic_energy_percent": {"O": 89, "B": 11}}, {"branches": 4, "range_cm-1": [635, 687], "kinetic_energy_percent": {"O": 89, "B": 11}}, {"branches": 4, "range_cm-1": [713, 768], "kinetic_energy_percent": {"B": 72, "O": 28}}, {"branches": 4, "range_cm-1": [949, 973], "kinetic_energy_percent": {"O": 97}}, {"branches": 4, "range_cm-1": [1180, 1257], "kinetic_energy_percent": {"B": 72, "O": 28}}, {"branches": 4, "range_cm-1": [1329, 1485], "kinetic_energy_percent": {"B": 73, "O": 27}}], "zero_point_energy_meV_per_atom": 94.1, "vibrational_free_energy_meV_per_atom": {"50 K": 94, "100 K": 93, "200 K": 84, "298 K": 70, "600 K": -6, "1000 K": -157}, "vibrational_entropy_J_per_K_mol_atoms": {"50 K": 1.2, "100 K": 4.4, "200 K": 11.3, "298 K": 17.1, "600 K": 30.3, "1000 K": 41.8}, "isochoric_heat_capacity_J_per_K_mol_atoms": {"50 K": 2.7, "100 K": 7.1, "200 K": 12.9, "298 K": 16.2, "600 K": 21.3, "1000 K": 23.4}, "isochoric_specific_heat_at_298_K_J_per_g_K": 0.367, "mean_on_site_force_constant_N_per_m": {"Dy": 240, "B": 629, "O": 326}, "rms_displacement_along_one_axis_at_298_K_Å": {"Dy": 0.065, "B": 0.072, "O": 0.086}, "rms_displacement_along_one_axis_at_0_K_Å": {"Dy": 0.03, "B": 0.051, "O": 0.057}, "rms_displacement_by_axis_at_298_K_Å": {"Dy": {"a": 0.064, "b": 0.063, "c": 0.061}, "B": {"a": 0.069, "b": 0.069, "c": 0.069}, "O": {"a": 0.084, "b": 0.081, "c": 0.081}}}, "ground_state": {"method": "r²SCAN", "program": "our DFT code", "energy_above_hull_meV_per_atom": 23, "magnetic_order_without_4f_moments": "none"}, "notes_on_the_results": {"notes": ["The zone's boundary is listed only where a wave doubles the cell. The softest mode there has 81% of its kinetic energy on Dy and 16% on O. Dy moves furthest.", "The remaining notes are on the crystal's structure and ground state.", "The crystal lies 23 meV per atom above another structure of this formula, one built by analogy with a form of ErBO₃, in space group C2/c."]}, "run_times": {"this_property": ["Our DFT code, r²SCAN single point, 61 runs (20 atoms, 4×4×4 k-mesh): 19 to 32 s each on 4 vCPUs (AMD EPYC), summing to 26 min.", "Our DFT code, r²SCAN single point, 210 runs (40 atoms, 32 k-points): 13 to 25 s each on 16 vCPUs (AMD EPYC), summing to 64 min.", "Our DFT code, r²SCAN DFPT permittivity and Born charges with their ground state (20 atoms, 48 k-points): 78 s on 16 vCPUs (AMD EPYC).", "phonopy, phonon spectrum and thermal properties from given force constants (20 atoms): 30 s on 4 vCPUs (Intel Xeon).", "phonopy, phonon density of states from given force constants (20 atoms): 13 s on 4 vCPUs (Intel Xeon).", "phonopy, phonon dispersion from given force constants (20 atoms): 1 s on 4 vCPUs (Intel Xeon).", "Together these used 19 vCPU-hours."]}}